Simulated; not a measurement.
{"formula": "Na4LiPa3S8", "space_group": "R-3m", "property": "band gap", "method": {"name": "HSE06, without phonons or spin–orbit coupling", "program": "dft", "known_error": "In our tests HSE06 and r²SCAN disagreed on which magnets are half-metals, as on Co₂MnSi and Co₂FeSi, and we have no test of one spin's gap against measurement."}, "notes": ["HSE06 exaggerates a metal's splitting of the spins, and can make a half-metal of one that really has no such gap, or no moments.", "The calculation keeps the crystal's symmetry, so it could miss a gap that needs orbitals or charges to order, or atoms to pair.", "The remaining notes are on the crystal's structure and ground state.", "Few compounds of Pa have been made, so a missing competing phase is likelier than usual.", "A partly filled 5f shell has several states in r²SCAN, and a calculation can end in one that is up to 0.1 eV per atom above the lowest, with another gap and another ranking of the magnetic orders.", "r²SCAN puts the filled 5f levels of protactinium too high and the empty ones too low, which can close a gap, and then makes its magnetic order unreliable.", "r²SCAN can give a metal moments that are too large, or that the real one lacks, and can choose the wrong order."], "caution": "Some of these results are doubtful; see the notes after them.", "values": {"band_gap_eV": 0.0, "gap_of_one_spin_eV": 3.39}, "structure": {"cell": {"a": 7.968, "c": 19.954}, "sites": [["Na", "3a", 0, 0, 0], ["Na", "9e", 0.5, 0, 0], ["Li", "3b", 0, 0, 0.5], ["Pa", "9d", 0.5, 0, 0.5], ["S", "6c", 0, 0, 0.2445], ["S", "18h", 0.1643, 0.8357, 0.0903]], "relaxed_in": "r²SCAN", "starting_structure": "a calculated one from the Alexandria database"}, "ground_state": {"method": "r²SCAN", "program": "dft", "energy_above_hull_meV_per_atom": 39, "band_gap_eV": 0.0, "band_gap_with_spin_orbit_eV": 0.0, "magnetic_order": "ferromagnetic"}, "notes_on_the_results": {"notes": ["It is a half-metal in HSE06: the minority spin has a gap of 3.39 eV, with the Fermi level about 3.1 eV above the gap's lower edge.", "HSE06's state is the lower of two that were found with the d or f orbitals filled differently, by 7 meV per atom.", "In r²SCAN it is a half-metal too.", "The remaining notes are on the crystal's structure and ground state.", "The ground state's moments on protactinium are the spins alone, without the orbital moments that spin–orbit coupling brings. The real moments on protactinium, and their order, may be quite different, or they may vanish."]}, "run_times": {"this_property": ["HSE06 single point with band energies (16 atoms, 50 k-points, bands at 5 k-points, spin-polarised): 14 min on 16 vCPUs (Intel Xeon).", "HSE06 single point with band energies (16 atoms, 50 k-points, bands at 5 k-points, spin-polarised): 4.4 min on 32 vCPUs (Intel Xeon).", "PBEsol+U single point, 3 runs (16 atoms, 2×2×2 k-mesh, spin-polarised): 18 to 33 s each on 4 vCPUs (Intel Xeon), summing to 73 s.", "PBEsol+U search for the lowest filling of the orbitals (16 atoms, 2×2×2 k-mesh, spin-polarised, light settings): 1.9 min on 4 vCPUs (Intel Xeon).", "Together these used 6.2 vCPU-hours."]}}